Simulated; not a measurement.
{"material": "amorphous Pb₃₆Zr₃₄Al₃₀ oxide", "nominal_atomic_percent": {"Al": 12.05, "O": 59.84, "Pb": 14.46, "Zr": 13.65}, "how_its_cells_were_made": "The learned potential PET-MAD-S 1.6 cooled 6 melts of about 100 atoms (starting temperature 4000 to 4400 K) at 89 to 98 K/ps, with its pressure corrected to DFT's, to 45% of their starting temperature, and then to 300 K in a few ps. VASP, in r²SCAN+rVV10 without spin, then relaxed each glass's atoms and volume at 0 K. Springs kept the hot anions from pairing. So fast a quench leaves more disorder than a real glass has, and the composition may really crystallise or unmix.", "cell": "Number 4 of 6. One cell's values scatter about the glass's.", "atoms_in_the_cell": {"Al": 12, "O": 61, "Pb": 15, "Zr": 14}, "structure": {"method": "A learned potential's quench, last relaxed in r²SCAN+rVV10 by our DFT code.", "cubic_cell_side_angstrom": 11.725, "positions_angstrom": {"Al": [[2.13, 3.65, 2.17], [8.95, 4.57, 8.59], [2.0, 5.89, 8.89], [6.27, 0.72, 9.81], [11.39, 6.43, 7.02], [2.49, 6.82, 2.09], [5.49, 10.09, 3.61], [8.66, 10.39, 8.39], [11.68, 9.15, 5.49], [1.31, 8.93, 0.17], [3.47, 11.69, 9.16], [8.65, 2.53, 10.75]], "O": [[5.61, 6.76, 11.11], [4.18, 10.39, 10.11], [3.48, 6.66, 0.68], [8.62, 3.92, 0.07], [2.74, 0.98, 10.39], [1.27, 8.3, 4.66], [9.57, 9.8, 9.73], [3.34, 3.93, 0.93], [3.63, 6.39, 9.36], [8.61, 7.21, 0.16], [1.64, 5.37, 2.65], [10.18, 5.46, 7.79], [11.5, 11.69, 1.27], [7.51, 11.53, 9.01], [4.3, 10.83, 2.5], [9.19, 1.96, 5.99], [0.25, 1.32, 5.55], [8.86, 0.39, 4.03], [9.54, 11.58, 7.37], [2.58, 10.8, 7.95], [9.22, 1.02, 11.42], [6.42, 8.91, 2.66], [0.84, 2.8, 1.34], [3.99, 3.32, 10.09], [2.86, 2.79, 3.5], [8.81, 10.29, 1.06], [4.82, 9.07, 0.39], [1.81, 4.92, 10.41], [2.42, 1.78, 7.61], [5.75, 4.19, 11.7], [6.73, 6.12, 1.82], [3.88, 7.27, 3.11], [5.48, 2.3, 2.18], [1.39, 8.14, 1.75], [11.31, 9.02, 11.62], [2.06, 10.54, 0.5], [7.49, 3.36, 4.13], [0.33, 10.53, 6.5], [6.8, 1.29, 6.82], [2.06, 4.41, 7.89], [5.31, 8.34, 8.49], [4.95, 9.27, 5.07], [0.32, 5.52, 5.63], [2.19, 8.44, 10.46], [3.23, 1.12, 1.26], [10.68, 7.88, 6.21], [6.12, 11.7, 4.02], [9.55, 3.01, 9.26], [0.19, 11.54, 10.38], [2.96, 0.13, 4.84], [7.91, 3.78, 7.38], [0.9, 6.99, 8.14], [7.83, 9.25, 7.37], [5.57, 0.62, 11.46], [5.15, 2.25, 4.92], [0.57, 2.48, 10.48], [7.18, 2.22, 9.77], [7.9, 5.62, 9.56], [4.92, 0.82, 8.67], [7.49, 6.38, 6.16], [10.81, 10.15, 4.32]], "Pb": [[11.61, 4.24, 11.62], [5.54, 4.17, 3.47], [0.73, 9.65, 8.88], [5.65, 10.16, 7.2], [1.58, 3.63, 5.74], [8.02, 0.49, 1.78], [3.48, 7.65, 5.28], [8.72, 8.38, 2.08], [8.87, 4.6, 5.49], [1.05, 10.46, 2.88], [5.05, 2.66, 7.28], [10.03, 7.6, 10.25], [11.64, 6.57, 3.75], [8.36, 8.25, 5.52], [6.19, 6.18, 7.99]], "Zr": [[7.4, 5.51, 11.63], [1.16, 0.95, 0.13], [4.04, 10.97, 0.44], [4.27, 8.28, 10.2], [4.11, 1.14, 3.45], [2.17, 2.92, 9.35], [4.01, 5.21, 11.07], [10.29, 10.92, 11.42], [10.32, 0.21, 5.47], [5.33, 7.5, 1.6], [8.46, 1.69, 7.89], [7.28, 1.5, 4.86], [4.68, 2.45, 0.33], [1.82, 0.25, 6.4]]}}, "density": {"method": "The volume that VASP's r²SCAN+rVV10 gave after the learned potential's quench.", "known_error": "It was 4% from the measured density (root mean square) in 45 oxide glasses and dense films.", "g_per_cm3": 5.86}, "thermal_conductivity": {"method": "Calculated by the harmonic theory of Allen and Feldman, in r²SCAN+rVV10 without spin, by our plane-wave PAW DFT code. That relaxed the cell's atoms again at its volume, to 0.003 eV/Å, and found its force constants by perturbation theory, at 500 eV and Γ. They were interpolated to 4×4×4 wavevectors, with the long-ranged forces of the Born charges. A mode's diffusivity sums its couplings to the others by the heat flux, and we gave that sum's delta function a Gaussian's standard deviation of 1 meV, which is four spacings of the lower half of the modes. The modes have Bose–Einstein statistics, and the structure is frozen at every temperature. Anharmonicity, the long free paths of sound waves, any electrons' heat and a film's interfaces are left out.", "known_error": "It usually reads low, and it failed its check on films. For about 55 bulk oxide glasses at room temperature, it gave a median 0.8 of the measured value, and 0.65 to 1.1 for eight in ten. About a quarter of those were measured as diffusivities, which we multiplied by our own heat capacities. For 19 oxide and nitride films the median was 0.8 too, but that range was 0.5 to 1.6, and it predicted the changes between one laboratory's films no better than assuming none. In–Zn and In–Ga–Zn oxides read 0.45 to 0.75, and no oxide of Hf or Zr could be checked. Other temperatures are nearly unchecked, and the cold values can be much lower still, as Si₃N₄'s was at 100 K.", "at_300_k_w_per_m_k": 0.572, "along_x_y_and_z_at_300_k_w_per_m_k": [0.51, 0.682, 0.525], "by_temperature_w_per_m_k": {"100 K": 0.279, "150 K": 0.393, "200 K": 0.475, "250 K": 0.532, "300 K": 0.572, "400 K": 0.622, "500 K": 0.649, "600 K": 0.665}}, "dielectric_response": {"method": "Perturbation theory in r²SCAN+rVV10 by our DFT code, on a shifted 2×2×2 mesh, with the ions' part from the harmonic modes at Γ. One soft mode can dominate that part in a cell.", "known_error": "These weren't themselves checked against measurements. In 356 oxide cells both constants were a median 2% above those of a method in VASP, whose static constant erred by about 25% against measured oxides. That one was 1.6 to 1.8 times too high for five of nine films with much La or Zr, and only 0.4 to 0.6 of the four highest measured constants, those of Nb₂O₅, SrTa₂O₆, LaLuO₃ and a bismuth borate.", "electronic_dielectric_constant": 4.12, "static_dielectric_constant": 16.8, "mean_born_charges_e": {"Al": 2.78, "O": -2.36, "Pb": 2.84, "Zr": 4.84}}, "run_times": ["r²SCAN+rVV10 relaxation, perturbation theory with a field and Allen–Feldman sums in our DFT code (102 atoms): 696 s on 16 vCPUs (AMD EPYC)."]}